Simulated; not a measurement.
{"material": "amorphous SiO₂/largely crystalline HfO₂ with an oxide layer of 50% La and 50% Pr", "family": "dipole layers between amorphous silica and largely crystalline hafnia", "design": {"dopant": "Pr", "codopant": "La", "share": 50}, "added_cations_1e14_per_cm2": {"La": 3.63, "Pr": 3.63}, "method": "Learned potentials made this structure. NEP89 quenched the two films, and PET-MAD relaxed them, and then, with every mass set to 25 u, melted the middle of the stack at 5000 K, held it at 3200 K for 4.5 ps, cooled it to 1400 K in 9 ps and then to 100 K, and relaxed it. r²SCAN in our DFT code at 500 eV (PAW, Γ point, dipole correction) then relaxed it for up to 12 steps, towards 0.12 eV/Å. Atoms tagged 0 stayed where the potentials put them, and those tagged 2 moved as one body. The undoped stacks' and crystalline oxides' values were calculated beforehand in our DFT code, with the same PAW files. A threshold shift is the vacuum step of a blank, which is the same stack with a layer of HfO₂, less this stack's. The learned potential is poor for open 4f shells, so it melted La in place of Pr, and only the DFT relaxation tells the two apart. There Pr is trivalent, with its 4f electrons held in the core, so their levels are left out of the gap.", "check_against_measurements": "This method missed its check: for six elements, differences between mean shifts were 0.32 V off, where 0.25 was allowed and predicting no change gives 0.44. That supports a large change's direction, and not its size. The other quantities are unchecked. No measured shift was compared for Pr.", "limits": "There is no silicon channel, gate metal or fixed charge, and the layer was put at the interface by hand. The potentials have no explicit long-range electrostatics. PET-MAD's energies favour large dipoles more than r²SCAN's do, so it probably exaggerates differences between layers. The slab's free faces can set its gap. The melt's height is fixed by an assumed volume for each oxide, which the added thickness mostly repeats.", "note": "This is one small glass. Its step scatters from glass to glass by 0.6 to 1.2 V, depending on the layer, so only the mean of many is a prediction. A state's shares are as our DFT code divides it among the atoms, and another division would give other shares.", "caution": "Some of these results are doubtful; see the notes after them.", "zero_of_the_shifts": "The blank only adds HfO₂ to HfO₂, which should shift nothing, yet its vacuum step lies 0.26 ± 0.05 V from that of the stack with no layer, for an unknown cause. So the zero of these shifts is unsure by about that much, and those from the blank were mostly more negative than the measured ones.", "threshold_shift_of_all_cells_V": {"mean": -0.665, "standard_error": 0.074, "cells": 126, "mean_from_the_stack_with_no_layer": -0.4}, "r2SCAN": {"vacuum_step_hafnia_less_silica_eV": -0.775, "slab_gap_eV": 3.774, "highest_filled_state_shares": {"O": 0.93, "Si": 0.0, "Hf": 0.0, "La": 0.03, "Pr": 0.03}, "lowest_empty_state_shares": {"O": 0.59, "Si": 0.38, "Hf": 0.0, "La": 0.02, "Pr": 0.01}, "threshold_shift_V": -0.515, "largest_force_left_eV_per_angstrom": 0.554, "dopants": {"La": {"effective_coordination_number": 5.66, "oxygen_bond_angstrom": 2.433, "share_of_its_oxygens_on_Si": 0.58, "share_of_its_oxygens_on_Hf": 0.38}, "Pr": {"effective_coordination_number": 5.39, "oxygen_bond_angstrom": 2.424, "share_of_its_oxygens_on_Si": 0.6, "share_of_its_oxygens_on_Hf": 0.4}}, "Si_O_Si_bridges": 40, "oxygens_on_one_Si": 16, "O_O_bonds": 0}, "structure_from_the_learned_potentials": {"cell_angstrom": [10.5, 10.5, 30.0], "elements": "O Si O Si O O O Si Si Si Si O O O O O O O Si O O O O O O O O Si Si O O O Si Si Si Si O O O O O Si O Si Si O O Si O O O Si Si Si O O Si O O O O O O O O O O Si Si O O Si O O O Hf Hf O O O O Hf Hf O O Hf O O O Hf Hf O Hf O O O O O O Hf Hf Hf O Hf Hf O O O O O O O O O Hf Hf Hf O O O O Hf Hf O O O Hf O O Hf O Hf Hf O Hf O O O O Hf O O O O O La La Pr O La Pr O Pr O La O O O O O O O O Pr", "tags": "00011100100010000111001100100010110000110000111000011111110011111011111012211122112222122111112111222211121111111112222122222211112121212212222211111111111111111111", "positions_angstrom": [[5.39, 8.342, 6.024], [2.246, 3.444, 6.107], [2.34, 6.485, 8.091], [2.115, 8.566, 11.974], [8.939, 5.039, 10.757], [5.219, 10.489, 17.784], [1.194, 2.421, 5.39], [0.856, 8.887, 6.606], [8.974, 3.931, 9.562], [4.861, 2.137, 6.722], [2.404, 6.354, 6.462], [0.125, 1.775, 7.715], [8.364, 10.327, 10.68], [1.341, 10.381, 6.168], [5.27, 7.155, 8.339], [6.27, 3.005, 6.734], [5.158, 4.375, 8.582], [0.834, 2.276, 19.009], [4.44, 5.204, 14.177], [7.671, 4.837, 17.367], [3.773, 2.955, 5.815], [7.704, 4.504, 8.618], [7.472, 8.699, 12.503], [4.198, 5.546, 15.791], [3.962, 6.274, 6.094], [1.108, 8.76, 8.203], [2.318, 7.877, 10.487], [6.443, 4.4, 7.587], [5.823, 9.786, 6.637], [7.312, 9.922, 6.048], [5.144, 8.796, 10.527], [1.628, 7.661, 5.867], [4.797, 0.11, 16.214], [4.548, 9.978, 11.472], [0.986, 2.712, 8.695], [5.941, 8.342, 9.195], [6.418, 5.698, 6.594], [5.719, 9.681, 8.266], [5.243, 6.415, 13.539], [0.958, 9.632, 11.957], [4.353, 1.982, 8.273], [0.433, 1.247, 6.211], [5.031, 0.62, 6.164], [8.786, 10.09, 6.601], [8.168, 8.678, 11.086], [3.581, 0.464, 10.655], [9.417, 7.659, 11.352], [1.553, 7.498, 9.105], [9.752, 8.802, 6.338], [9.444, 0.815, 5.749], [1.853, 4.984, 5.772], [2.962, 1.927, 11.04], [1.588, 5.922, 13.331], [10.062, 6.231, 10.949], [2.293, 2.098, 12.473], [0.623, 5.64, 12.046], [8.538, 3.47, 16.997], [6.541, 1.744, 9.512], [0.121, 3.906, 9.342], [8.699, 10.322, 8.216], [7.434, 8.052, 9.736], [5.201, 3.773, 14.327], [8.692, 2.823, 18.555], [0.276, 6.595, 9.546], [1.698, 2.006, 9.961], [2.088, 3.343, 7.706], [2.962, 5.056, 13.413], [8.031, 0.888, 9.453], [5.173, 2.798, 9.366], [8.89, 2.27, 9.806], [3.581, 9.107, 12.483], [5.295, 6.881, 6.737], [8.733, 0.663, 20.268], [7.673, 0.545, 24.606], [7.344, 9.295, 22.793], [4.551, 5.881, 20.523], [0.662, 5.632, 16.687], [0.354, 7.526, 20.832], [10.113, 0.55, 24.555], [4.816, 9.302, 22.597], [5.714, 5.652, 18.837], [2.123, 3.983, 19.173], [0.982, 4.045, 23.082], [2.422, 4.044, 24.608], [4.863, 7.55, 24.555], [8.818, 5.795, 24.182], [8.732, 3.948, 20.827], [7.672, 4.045, 24.61], [2.095, 2.295, 22.794], [9.907, 2.289, 20.438], [8.042, 7.141, 17.805], [8.492, 8.836, 18.922], [7.236, 4.307, 19.446], [5.909, 0.443, 20.784], [2.423, 0.544, 24.608], [8.298, 6.15, 19.614], [9.984, 3.818, 16.399], [0.69, 0.55, 20.915], [7.345, 2.297, 22.794], [3.567, 5.795, 24.183], [3.568, 9.294, 24.182], [6.232, 4.047, 23.083], [1.872, 7.308, 17.129], [9.948, 5.611, 20.562], [9.84, 9.455, 20.391], [2.095, 9.295, 22.793], [1.867, 0.476, 17.038], [5.795, 7.635, 20.864], [0.847, 5.671, 14.728], [0.598, 5.642, 18.887], [3.402, 0.545, 20.572], [5.98, 4.136, 21.016], [6.61, 7.76, 16.631], [7.457, 2.478, 16.294], [4.669, 2.237, 20.41], [0.981, 0.545, 23.082], [8.818, 2.296, 24.183], [10.113, 4.051, 24.552], [10.067, 2.302, 22.598], [9.632, 6.975, 16.743], [7.673, 7.545, 24.607], [0.982, 7.546, 23.08], [8.818, 9.295, 24.182], [2.422, 7.544, 24.606], [10.066, 9.304, 22.596], [10.066, 5.804, 22.596], [4.538, 9.268, 20.551], [0.793, 4.029, 20.917], [3.359, 8.96, 18.856], [1.888, 7.554, 19.301], [2.095, 5.794, 22.793], [2.038, 0.593, 19.046], [6.232, 7.545, 23.082], [3.152, 5.909, 18.992], [6.232, 0.545, 23.081], [3.526, 4.005, 20.653], [7.345, 5.794, 22.796], [10.114, 7.55, 24.552], [8.656, 1.897, 13.182], [3.568, 2.294, 24.184], [4.817, 2.301, 22.599], [4.862, 4.049, 24.554], [4.863, 0.547, 24.554], [4.816, 5.804, 22.598], [3.384, 2.34, 18.746], [4.443, 7.321, 17.22], [0.011, 1.149, 12.326], [7.318, 0.602, 18.367], [0.774, 9.359, 19.003], [5.871, 8.522, 13.972], [1.759, 2.282, 15.542], [6.043, 2.653, 18.906], [6.642, 1.844, 13.816], [1.864, 7.535, 13.251], [5.067, 3.546, 16.804], [0.73, 0.581, 14.571], [2.108, 4.159, 17.115], [3.206, 7.557, 20.906], [3.89, 9.297, 15.732], [5.577, 0.186, 12.455], [4.137, 1.574, 15.855], [4.271, 2.919, 10.706], [6.186, 0.015, 15.348], [1.463, 9.222, 15.635]]}, "structure_after_r2SCAN": {"cell_angstrom": [10.5, 10.5, 30.0], "elements": "O Si O Si O O O Si Si Si Si O O O O O O O Si O O O O O O O O Si Si O O O Si Si Si Si O O O O O Si O Si Si O O Si O O O Si Si Si O O Si O O O O O O O O O O Si Si O O Si O O O Hf Hf O O O O Hf Hf O O Hf O O O Hf Hf O Hf O O O O O O Hf Hf Hf O Hf Hf O O O O O O O O O Hf Hf Hf O O O O Hf Hf O O O Hf O O Hf O Hf Hf O Hf O O O O Hf O O O O O La La Pr O La Pr O Pr O La O O O O O O O O Pr", "tags": "00011100100010000111001100100010110000110000111000011111110011111011111012211122112222122111112111222211121111111112222122222211112121212212222211111111111111111111", "positions_angstrom": [[5.39, 8.342, 6.024], [2.246, 3.444, 6.107], [2.34, 6.485, 8.091], [2.084, 8.49, 12.076], [8.897, 5.083, 10.695], [4.784, 10.48, 17.545], [1.194, 2.421, 5.39], [0.856, 8.887, 6.606], [8.97, 3.934, 9.545], [4.861, 2.137, 6.722], [2.404, 6.354, 6.462], [0.125, 1.775, 7.715], [8.369, 10.338, 10.637], [1.341, 10.381, 6.168], [5.27, 7.155, 8.339], [6.27, 3.005, 6.734], [5.158, 4.375, 8.582], [0.418, 2.314, 18.543], [4.476, 5.267, 13.714], [7.211, 4.834, 16.863], [3.773, 2.955, 5.815], [7.704, 4.504, 8.618], [7.585, 8.757, 12.516], [3.972, 5.719, 15.234], [3.962, 6.274, 6.094], [1.108, 8.76, 8.203], [2.172, 7.94, 10.529], [6.443, 4.4, 7.587], [5.823, 9.786, 6.637], [7.312, 9.922, 6.048], [5.079, 8.778, 10.484], [1.628, 7.661, 5.867], [4.486, 0.163, 15.937], [4.468, 9.937, 11.438], [0.986, 2.712, 8.695], [5.941, 8.342, 9.195], [6.418, 5.698, 6.594], [5.719, 9.681, 8.266], [5.389, 6.387, 13.062], [0.98, 9.561, 12.465], [4.353, 1.982, 8.273], [0.433, 1.247, 6.211], [5.031, 0.62, 6.164], [8.786, 10.09, 6.601], [8.194, 8.696, 11.071], [3.435, 0.416, 10.698], [9.481, 7.707, 11.258], [1.553, 7.498, 9.105], [9.752, 8.802, 6.338], [9.444, 0.815, 5.749], [1.853, 4.984, 5.772], [2.893, 1.911, 11.082], [1.654, 5.722, 13.03], [10.037, 6.254, 10.796], [2.199, 2.097, 12.508], [0.678, 5.624, 11.751], [8.219, 3.548, 16.585], [6.519, 1.746, 9.506], [0.121, 3.906, 9.342], [8.699, 10.322, 8.216], [7.42, 8.061, 9.754], [5.165, 3.831, 14.045], [8.329, 2.954, 18.142], [0.213, 6.617, 9.379], [1.664, 2.008, 9.974], [2.088, 3.343, 7.706], [3.091, 5.018, 12.824], [8.003, 0.903, 9.422], [5.15, 2.798, 9.379], [8.883, 2.27, 9.72], [3.579, 9.008, 12.462], [5.295, 6.881, 6.737], [8.256, 0.725, 19.671], [7.113, 0.606, 24.115], [6.785, 9.356, 22.302], [4.05, 5.938, 20.034], [0.368, 5.665, 16.188], [-0.156, 7.592, 20.323], [9.554, 0.611, 24.064], [4.256, 9.362, 22.105], [5.2, 5.614, 18.327], [1.677, 4.009, 18.721], [0.423, 4.106, 22.59], [1.862, 4.105, 24.117], [4.304, 7.61, 24.064], [8.259, 5.856, 23.69], [8.249, 4.036, 20.389], [7.113, 4.106, 24.119], [1.536, 2.356, 22.302], [9.43, 2.344, 19.94], [7.738, 7.166, 17.251], [8.111, 8.907, 18.285], [6.79, 4.361, 18.996], [5.411, 0.524, 20.398], [1.863, 0.605, 24.116], [7.854, 6.207, 19.068], [9.642, 3.953, 16.001], [0.161, 0.608, 20.451], [6.785, 2.357, 22.303], [3.008, 5.855, 23.691], [3.008, 9.354, 23.69], [5.673, 4.107, 22.592], [1.455, 7.41, 16.572], [9.481, 5.668, 20.057], [9.36, 9.541, 19.869], [1.535, 9.356, 22.302], [1.654, 0.578, 16.537], [5.294, 7.688, 20.35], [0.918, 5.128, 14.312], [0.149, 5.694, 18.357], [2.921, 0.606, 20.082], [5.488, 4.19, 20.522], [6.227, 7.79, 16.206], [7.309, 2.401, 15.883], [4.24, 2.274, 19.922], [0.422, 0.606, 22.591], [8.259, 2.356, 23.692], [9.554, 4.111, 24.061], [9.508, 2.363, 22.106], [9.254, 6.919, 16.085], [7.114, 7.606, 24.116], [0.423, 7.606, 22.588], [8.258, 9.356, 23.691], [1.863, 7.604, 24.114], [9.507, 9.365, 22.105], [9.507, 5.865, 22.105], [4.09, 9.372, 20.038], [0.297, 4.095, 20.421], [2.865, 9.022, 18.379], [1.41, 7.64, 18.83], [1.535, 5.854, 22.302], [1.621, 0.637, 18.518], [5.673, 7.606, 22.59], [2.672, 6.0, 18.515], [5.672, 0.605, 22.59], [3.044, 4.068, 20.189], [6.786, 5.855, 22.304], [9.554, 7.611, 24.061], [8.387, 2.099, 12.651], [3.008, 2.355, 23.692], [4.258, 2.362, 22.108], [4.303, 4.11, 24.063], [4.304, 0.608, 24.062], [4.257, 5.865, 22.107], [2.989, 2.419, 18.285], [3.983, 7.393, 16.82], [-0.284, 1.158, 12.128], [6.975, 0.672, 17.683], [0.315, 9.453, 18.499], [5.832, 8.468, 13.846], [1.626, 2.446, 14.997], [5.672, 2.668, 18.431], [6.458, 1.892, 13.67], [1.875, 7.335, 13.237], [4.634, 3.729, 16.475], [0.1, 0.884, 14.38], [1.845, 4.206, 16.682], [2.692, 7.635, 20.424], [3.622, 9.391, 15.336], [5.521, 0.163, 12.366], [3.94, 1.648, 15.485], [4.229, 2.862, 10.716], [6.008, 0.068, 15.289], [1.176, 9.393, 15.053]]}, "notes_on_the_results": {"known_limit": "Where our DFT code holds a lanthanide's 4f shell in the core, it uses pslibrary's PAW files with an added f projector. That projector was set by agreement with VASP, so a repeat in VASP isn't wholly independent. "}, "run_times": ["melt and quench of 2 cells with the learned potential PET-MAD, 64 runs (164 atoms): 2,612 to 6,873 s each on 4 vCPUs (AMD EPYC, Intel Xeon).", "r²SCAN relaxation in our DFT code, 126 runs (164 atoms): 172 to 1,145 s each on 16 vCPUs (AMD EPYC, Intel Xeon).", "HSE06 single point in our DFT code, 4 runs (164 atoms): 485 to 807 s each on 16 vCPUs (AMD EPYC, Intel Xeon)."]}